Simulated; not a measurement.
{"formula": "ZrPd6Au2", "space_group": "P4_2/mnm", "property": "orbital make-up of the electronic states", "method": {"name": "r²SCAN, with Löwdin's projections of the states", "program": "our DFT code", "known_error": "In our tests on 61 crystals, our DFT code and VASP agreed within 0.05 eV on a centre and 1 point on a share nine times in ten, but another choice of orbitals often changes a share by 10 to 60% of itself, and typically moves a centre by 0.1 eV, or by 0.3 for an early metal's d and 0.7 for a metal's p."}, "notes": ["Our DFT code projects the states on free atoms' orbitals, made orthogonal by Löwdin's method, and our own script averages over energy, so counts and shares are approximate.", "A shell's centre is the mean energy of the middle 80% of its filled states, over all its element's atoms, and its marks are the means around their 10% and 90% points. Its count includes its share of the bonds, so a formally empty shell has one too.", "Energies are from the Fermi level, and states are counted down to −12 eV, or −17 for Zr 4d. A shell may have gaps between its marks, so its centre is a mean and needn't be a level. Weight in a distant band can pull a mark far out, and the centre too.", "Densities of states are of both spins, and are converged to about 5%, except beside narrow peaks and in dips. Those at the Fermi level are averaged over about 0.1 eV, so beside a steep edge they take in its tail.", "The rest of the states lies in shells that aren't named, such as most elements' outer s, or in no orbital, as between the atoms. Most metals' empty p shells aren't projected on, so their neighbours' counts and shares take in part of that weight.", "These states are calculated without spin–orbit coupling, which would split Au 5d."], "structure": {"cell": {"a": 8.378, "c": 4.095}, "sites": [["Zr", "2a", 0, 0, 0], ["Pd", "4f", 0.3395, 0.3395, 0], ["Pd", "8i", 0.0046, 0.3311, 0], ["Au", "4g", 0.3267, 0.6733, 0]], "relaxed_in": "r²SCAN", "starting_structure": "a calculated one from the Alexandria database"}, "values": {"filled_shells": {"Zr 4d": {"electrons_per_atom": 2.8, "centre_eV": -3.36, "lower_mark_eV": -5.8, "upper_mark_eV": -1.0}, "Pd 4d": {"electrons_per_atom": 9.3, "centre_eV": -2.58, "lower_mark_eV": -4.9, "upper_mark_eV": -0.9}, "Au 5d": {"electrons_per_atom": 9.6, "centre_eV": -4.64, "lower_mark_eV": -5.7, "upper_mark_eV": -1.9}}, "states_at_the_fermi_level_per_eV_per_atom": 0.38, "mean_states_per_eV_per_atom_in_ranges_from_the_fermi_level": {"−1.5 to 0 eV": 1.21, "−0.3 to 0 eV": 0.45, "0 to 0.3 eV": 0.38, "0 to 1.5 eV": 0.35}, "shares_at_the_fermi_level_percent": {"Pd 4d": 54, "Zr 4d": 12, "Au 5d": 6, "the rest": 28}, "states_at_the_fermi_level_per_eV_per_atom_of_its_element": {"Zr 4d": 0.41, "Pd 4d": 0.3, "Au 5d": 0.1}}, "ground_state": {"method": "r²SCAN", "program": "our DFT code", "energy_above_hull_meV_per_atom": 0, "magnetic_order": "none"}, "notes_on_the_results": {"notes": ["Within 1.5 eV of the Fermi level the density of states, per eV and atom and averaged over about 0.1 eV, is highest (2.25) at −1.35 eV. Within 1.5 eV of the Fermi level it is lowest (0.22) at +0.85 eV."]}, "run_times": {"this_property": ["Our DFT code, r²SCAN single point with density of states (18 atoms, 225 k-points, 1,024-point k-mesh for the density of states): 71 s on 16 vCPUs (Intel Xeon)."]}}